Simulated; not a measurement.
{"step": "CH3C(O)2CHC(CH3)O* → acac* + O*", "abbreviations": {"acac": "acetylacetonate, C5H7O2"}, "face": "Ru(10-15)", "about": "Part of a network of reactions for the thermal atomic layer deposition of Ru on itself. The slab was cut from the crystal at rev-vdW-DF2's lattice (a = 2.711, c = 4.276 Å), and is 7.2 Å thick, with its lowest 50% of atoms held. It has narrow (0001) terraces, between steps of both close-packed sorts. In rev-vdW-DF2's tests of this slab with Cl, CO and an adatom, a finer k-mesh than the energies' moved an energy of adsorption by up to 0.01 eV (0.6%), a wider cell (where the site was the same) by 0.01 eV (0.6%), and more held layers by 0.13 eV (7.0%), where the percentages are of those energies' mean size.", "method": "Plane-wave PAW DFT in our DFT code. rev-vdW-DF2 made the structures and vibrations, from starts that learned potentials proposed, and r²SCAN+rVV10, optB88-vdW and RPBE are single points on those structures. optB88-vdW is close kin to rev-vdW-DF2, so their agreement shows little, and RPBE has no dispersion, so it binds large fragments too weakly. A star marks what is adsorbed. Each fragment is alone in its cell on a clean face, where a film that grows is crowded and rough. Energies are electronic, with no zero-point energy unless they say so. The slab is Ru80, with its lowest 40 atoms held, in a cell of 1.35 nm² by 25 Å, with a dipole correction. Its k-mesh is 2×2 shifted for structures and 3×3 for energies, which are extrapolated from a Gaussian smearing of 0.2 eV. Each energy had a search for lower electronic states. rev-vdW-DF2's also tested for a magnet, and the other methods have spin only where it found one. Wavenumbers are with the slab held still, so by the reduced mass the stretch of a bond to one of its atoms is too low, by up to about half where that atom is much the lighter. Reactants and products are each at their lowest found, and apart, from runs that aren't among those timed here. Atoms count as bonded within 1.22 times the sum of their covalent radii plus 0.1 Å, and hollows of different stacking aren't told apart.", "search": "The learned potential PET-MAD began 18 scans and 40 guesses with the bonds half made, and refined the lowest, which it also tried at 24 other places. Another learned potential climbed from 32 copies of the lowest tops. DFT tried 4 of the lowest paths, and a lower one may exist. Moves between sites and conformers are taken to be faster than the step. One calculator jumped between all these structures, which is the likely cause of any warning on its trajectory's energy.", "known_errors": ["Against 15 barriers of small molecules on Ru, Rh, Ir and NiAl, derived from measurements (three are those of functionals that match molecular beams, one of them RPBE), the mean absolute error was 0.41 eV (46% of the mean size) in rev-vdW-DF2, 0.50 (55%) in r²SCAN+rVV10, 0.35 (39%) in optB88-vdW and 0.16 (18%) in RPBE. On average rev-vdW-DF2 put the 7 from the gas 0.56 eV (77%) too low, the 5 splittings on the surface 0.29 eV (31%) too low and the 3 recombinations 0.28 eV (22%) too high. In rev-vdW-DF2, 29 differences between them of over 0.2 eV (0.87 on average) were 58% off, and 86% had the right sign. So rev-vdW-DF2 missed our pass mark (0.2 eV and 25%, with differences under 50% off and 85% right in sign). RPBE met it. Trends between faces are barely tested. No measured case had a halogen, a precursor or a large ligand, or was on Mo or a silicide.", "A random 162 steps were searched again on PET-MAD alone, about three times as hard and from another seed. In rev-vdW-DF2 its top was over 0.1 eV lower (about 14% of a typical barrier) in 24, and that much higher in 11. Only 10 of the lower ones were converged saddles that lead to the products, and those were at most 0.5 eV lower.", "As a test of the program alone, VASP made r²SCAN+rVV10 single points on the same structures for 1099 steps of smaller fragments without spin. Its barriers differed from our DFT code's by a mean 0.004 eV (0.6% of their mean size), and by at most 0.03."], "outcome": "The top is a saddle that was converged on DFT's forces, with a negative curvature along its mode. DFT relaxations from its two sides gave the structures before and after it. Those could stop at 0.05 eV/Å, so either may be a shelf and no true minimum.", "top_above_the_reactants_eV": {"rev-vdW-DF2": 0.55, "r²SCAN+rVV10": 0.73, "optB88-vdW": 0.5, "RPBE": 0.2, "range": "0.53 eV, 107% of their mean size (0.23 eV without RPBE)"}, "reaction_energy_eV": {"rev-vdW-DF2": -0.9, "r²SCAN+rVV10": -0.82, "optB88-vdW": -0.97, "RPBE": -1.57, "range": "0.75 eV, 70% of their mean size (0.15 eV without RPBE)", "signs": "agree"}, "rates": {"about": "By transition-state theory, at kT/h over the highest in free energy of the top and the two sides, with no tunnelling, diffusion or count of equivalent paths. Where two fragments meet, a constant is per site, and is to be multiplied by both coverages. The adsorbate's atoms vibrate harmonically on a rigid slab, with imaginary modes and those under 50 cm⁻¹ raised to that, which understates the entropy of what is loosely bound.", "°C": [200, 300, 400], "forward": {"rev-vdW-DF2_zero_point_change_to_the_top_eV": -0.07, "rev-vdW-DF2_prefactor_over_the_top_at_300_°C_per_s": "2.6e+13", "log10_rate_constant_per_s": {"rev-vdW-DF2": [8.3, 9.2, 9.9], "r²SCAN+rVV10": [6.3, 7.6, 8.6], "optB88-vdW": [8.8, 9.7, 10.3], "RPBE": [12.0, 12.3, 12.5], "range": [5.7, 4.7, 3.9], "range_without_RPBE": [2.5, 2.1, 1.7]}}, "backward": {"rev-vdW-DF2_zero_point_change_to_the_top_eV": -0.03, "rev-vdW-DF2_prefactor_over_the_top_at_300_°C_per_s": "1.3e+12", "log10_rate_constant_per_s": {"rev-vdW-DF2": [-3.0, -0.4, 1.5], "r²SCAN+rVV10": [-4.1, -1.3, 0.7], "optB88-vdW": [-3.2, -0.5, 1.4], "RPBE": [-6.5, -3.2, -0.9], "range": [3.5, 2.8, 2.4], "range_without_RPBE": [1.1, 0.9, 0.8]}}}, "in_rev-vdW-DF2": {"apart": {"CH3C(O)2CHC(CH3)O*": "O to 2 Ru (×3); C to 1 Ru", "acac*": "O to 1 Ru (×2); C to 1 Ru (×2)", "O*": "O to 2 Ru"}, "along_the_path": {"before": {"eV_against_the_top_on_the_structures_mesh": -0.23, "parting_C9–O15_Å": 1.46, "bonded": "C to 1 Ru (×2); O to 1 Ru (×2); O to 2 Ru"}, "top": {"eV_against_the_top_on_the_structures_mesh": 0.0, "parting_C9–O15_Å": 1.9, "bonded": "C to 1 Ru (×2); O to 1 Ru (×2); O to 2 Ru"}, "after": {"eV_against_the_top_on_the_structures_mesh": -0.52, "parting_C9–O15_Å": 3.18, "bonded": "C to 1 Ru (×2); O to 1 Ru (×2); O to 3 Ru"}}, "at_the_top": {"bonds_to_the_slab_Å": {"C5–Ru(s)": [2.18], "O6–Ru(s)": [2.0], "C7–Ru(s)": [2.23], "O14–Ru(s)": [2.03], "O15–Ru(s)": [2.02, 2.06]}, "own_bonds_Å": {"C1–C5": 1.51, "C5–O6": 1.35, "C5–C7": 1.46, "C7–C9": 1.51, "C9–C10": 1.5, "C9–O14": 1.3}, "bader_charge_e": -1.49, "bader_charges_e": {"C1": 0.02, "C5": 0.51, "O6": -1.01, "C7": -0.19, "C9": 0.86, "C10": 0.04, "O14": -1.09, "O15": -0.85}, "work_function_eV": {"clean": 4.87, "with_it": 4.55}, "d_band_centre_of_the_bonded_atoms_when_clean_eV": -1.41, "largest_move_of_a_slab_atom_Å": 0.1, "wavenumbers_cm-1": "292i 81 100 143 146 186 198 207 218 256 288 322 354 388 418 461 490 534 579 620 741 844 880 961 975 988 992 1108 1167 1212 1256 1299 1342 1346 1417 1419 1424 1425 2814 2916 2942 3000 3011 3046 3050", "structure_Å": "C1 0.00 0.00 2.91; H2 1.00 -0.44 2.85; H3 -0.46 -0.34 3.85; H4 0.08 1.09 2.92; C5 -0.84 -0.50 1.76; O6 -0.85 -1.84 1.60; C7 -1.91 0.30 1.15; H8 -2.78 -0.32 0.87; C9 -2.27 1.66 1.69; C10 -3.19 1.69 2.88; H11 -4.05 1.02 2.73; H12 -3.54 2.72 3.05; H13 -2.63 1.35 3.77; O14 -1.38 2.61 1.63; O15 -3.54 2.27 0.41; Ru(s) -0.08 0.29 -0.13; Ru(s) 0.12 -2.35 -0.07; Ru(s) -0.40 2.97 -0.11; Ru(s) -2.74 2.73 -1.43; Ru(s) -4.80 1.15 -0.72"}}, "run_times": ["a search for a fragment's poses with the learned potential PET-MAD (95 atoms): 379 s on 16 vCPUs (AMD EPYC).", "a search for a step's saddles with the learned potential PET-MAD (95 atoms): 1,005 s on 16 vCPUs (AMD EPYC).", "rev-vdW-DF2 search for a saddle and its ends in our DFT code, with the learned potential PET-MAD choosing the steps, 2 runs (95 atoms): 969 to 1,749 s each on 16 vCPUs (AMD EPYC, Intel Xeon).", "rev-vdW-DF2 relaxation of a slab in our DFT code (80 atoms): 45 s on 16 vCPUs (AMD EPYC).", "rev-vdW-DF2 single point on a slab in our DFT code, with a search for lower electronic states, 3 runs (80 to 95 atoms): 31 to 2,283 s each on 16 vCPUs (AMD EPYC, Intel Xeon).", "r²SCAN+rVV10 single point on a slab in our DFT code, with a search for lower electronic states, 2 runs (80 to 95 atoms): 170 to 558 s each on 16 vCPUs (AMD EPYC, Intel Xeon).", "optB88-vdW single point on a slab in our DFT code, with a search for lower electronic states, 2 runs (80 to 95 atoms): 45 to 64 s each on 16 vCPUs (AMD EPYC).", "RPBE single point on a slab in our DFT code, with a search for lower electronic states, 2 runs (80 to 95 atoms): 39 to 130 s each on 16 vCPUs (AMD EPYC, Intel Xeon).", "searches for saddles and their ends with a learned potential, and not DFT (95 atoms): 21 s on one shared H100.", "rev-vdW-DF2 force constants of an adsorbate by finite differences in our DFT code, 3 runs (95 atoms): 686 to 993 s each on 16 vCPUs (AMD EPYC, Intel Xeon)."]}